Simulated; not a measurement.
{"property": "XPS core-level shifts at a defect", "host": "SiGe, ordered as zinc blende (the real alloy is random)", "formula": "SiGe", "space_group": "F-43m", "defect": "P on a site of Ge next to P on a site of Si", "symbol": "P_Ge–P_Si(0)", "charge": 0, "series": ["Core-level shifts of P in SiGe, ordered as zinc blende (the real alloy is random)", "Core-level shifts of the host's atoms around a guest on a site of Ge next to P on a site of Si in SiGe, ordered as zinc blende (the real alloy is random)"], "method": "Every value is calculated by DFT, and not measured, in the plane-wave PAW program VASP 6.6.1. The cell has 216 sites, on a lattice from r²SCAN in our DFT code, with one mean-value k-point, a cutoff of 410 eV, a finer grid for the density than usual and the PAW files Ge_GW, P_GW and Si_GW. The Ge that gets a hole has Ge_d_GW instead, whose d shell is in the valence, both with the hole and without, but not in the relaxation or the table of atoms. The start is the lowest state of this charge in an earlier search of many sites, shapes and spins, in r²SCAN and HSE06. Its relaxation is in the meta-GGA r²SCAN, as a closed shell. That state's bonds, charges and core levels are used to choose at most three atoms, within 5.5 Å of the defect. On that structure, r²SCAN, the screened hybrid HSE06 and the GGA PBEsol give each one's binding energy as the difference of two total energies (ΔSCF), without and with a whole core hole. Its electron leaves the cell, the valence electrons relax, and the atoms and the other core electrons are held. The hole has no spin, and there is no spin–orbit coupling. Such an energy holds a constant of the PAW file, so only its shift is given, from a reference in the same supercell. Our own code aligns each cell with the perfect one by its far atoms' core levels, and takes out the potential of a charged defect's images, as Kumagai and Oba's point charges (Phys. Rev. B 89, 195205) in the crystal's calculated static permittivity. Bader charges are from critic2, with the smooth valence density summed in the whole density's basins, so they can differ from all-electron ones. The warm-ups start from neutral atoms' density, which in a charged cell draws a harmless warning from VASP's mixer (BRMIX).", "definitions": "A positive shift is to a higher binding energy. It's that between two peaks of one sample, with one Fermi level, in the limit of few defects. A defect that moves the Fermi level also moves all the peaks together, which isn't counted. A charged defect's own potential is counted, with no screening by free carriers or by a nearby defect of the other sign. The initial-state part is from the Kohn–Sham core level in the ground state, and the screening part is the rest, which is negative where the electrons screen the hole better than at the reference. The final state is the one that an SCF with a closed shell reached, and there are no satellites, widths or intensities. Few atoms lie beside a dilute defect, so a shift doesn't show that its peak could be seen. A small v is a vacancy.", "lab_check": "This method missed its lab check, whose mark was a mean miss of 25%. On 36 shifts of a host's atom with one or two known bonds changed, r²SCAN's mean miss was 0.63 eV, or 56% of the measured shifts' mean size (59% in HSE06 and 52% in PBEsol). Of the 34 that were measured at 0.3 eV or more, it gave 33 the right sign and 1 almost no shift, but it gave the smaller shift of Si–H in silicon the wrong sign. All are lines of O, C, Si, Ge or As, so no metal's line was checked, and none was measured at a lone defect in a bulk crystal. They are of the same bond at a surface, at an interface or in a film, where its strain, screening and charge differ. Our shift was too large in 13 of the 14 where our defect was charged (mostly O–H), and too small in 15 of the 22 where it was neutral. On 6 shifts between two forms of a guest, mostly in heavily doped or implanted samples, r²SCAN's mean miss was 2.55 eV (89%), with every sign right. Most of that miss is from two shifts in SiO₂ between forms of opposite charge, which it made about 2.5 times too large.", "known_error": "In our tests in r²SCAN, a cell about twice as large moved 35 shifts at 16 charged defects by a mean 0.02 eV (1.5% of their mean size) and at most 0.08, and 12 shifts at 6 neutral ones by a mean 0.04 eV (6%) and at most 0.15, at a deep defect in silicon. A cutoff of 600 eV with harder PAW files for the light elements moved 20 shifts by a mean 0.01 eV (0.7%). Like atoms' core levels in the perfect cells differ by up to 0.04 eV, and mostly by under 0.01, so a shift of under 0.1 eV means little. Searching 61 defects again, with three times the random moves, found a lower state at 7 of their 183 stable charges (4%).", "notes": ["With one k-point, atoms that should be alike beside a deep defect in silicon can differ in their places and shifts, and the most shifted of them is the one given. This host's narrow gap probably gives it the same error.", "In our tests on a few gas molecules, the frozen core of this PAW file for P made P 2p shifts about 8% larger than all-electron ΔSCF's in PySCF.", "In our tests on a few gas molecules, the frozen core of this PAW file for Si made Si 2p shifts about 10% larger than all-electron ΔSCF's in PySCF with bonds to F or Cl, and about 20% with bonds to O."], "lines": [{"line": "P 2p", "atom": "P1", "which": "the defect's own P", "neighbours_in_r²SCAN": "3 Si at 2.24 to 2.26 Å", "against": "the line of P_Ge(+1) in the same crystal", "shift_eV": {"r²SCAN": -1.65, "HSE06": -1.72, "PBEsol": -1.46}, "agreement_between_methods": "The three methods agree on the sign. They span 0.26 eV, or 16% of their mean size.", "parts_in_r²SCAN_eV": {"initial_state": -1.64, "screening": -0.01}, "alignment_and_images_included_in_r²SCAN_eV": -0.19, "reference_sites_in_r²SCAN": [{"neighbours": "4 Si at 2.36 Å"}]}, {"line": "Ge 2p", "atom": "Ge8", "which": "the Ge whose bonds the defect changes most, or one of several such, which is on or near a site of its own, 2.4 Å from the nearest part of the defect", "neighbours_in_r²SCAN": "1 P at 2.35 Å and 3 Si at 2.37 to 2.42 Å", "against": "the line of Ge in the perfect crystal", "shift_eV": {"r²SCAN": 0.19, "HSE06": 0.19, "PBEsol": 0.18}, "agreement_between_methods": "The three methods agree on the sign. They span 0.01 eV, or 5% of their mean size.", "parts_in_r²SCAN_eV": {"initial_state": 0.18, "screening": 0.01}, "alignment_and_images_included_in_r²SCAN_eV": 0.0, "reference_sites_in_r²SCAN": [{"neighbours": "4 Si at 2.40 Å", "Bader_charge_e": -0.35}]}, {"line": "Si 2p", "atom": "Si5", "which": "the Si whose bonds the defect changes most, or one of several such, which is on or near a site of its own, 2.3 Å from the nearest part of the defect", "neighbours_in_r²SCAN": "1 P at 2.26 Å and 3 Ge at 2.38 to 2.42 Å", "against": "the line of Si in the perfect crystal", "shift_eV": {"r²SCAN": 0.32, "HSE06": 0.32, "PBEsol": 0.29}, "agreement_between_methods": "The three methods agree on the sign. They span 0.03 eV, or 10% of their mean size.", "parts_in_r²SCAN_eV": {"initial_state": 0.28, "screening": 0.04}, "alignment_and_images_included_in_r²SCAN_eV": 0.0, "reference_sites_in_r²SCAN": [{"neighbours": "4 Ge at 2.40 Å", "Bader_charge_e": 0.35}]}], "structure_in_r²SCAN": {"shape": "One P lies 0.36 Å from a 4-fold site of Ge, with 3 Si at 2.24 to 2.26 Å. One P lies on a 4-fold site of Si, with 3 Ge at 2.34 to 2.35 Å and 1 P at 2.95 Å. Those two atoms are 2.95 Å apart.", "largest_force_eV_per_Å": 0.03, "triplet_above_the_closed_shell_at_this_structure_and_k_point_eV": 0.7, "nearest_and_most_shifted_atoms": {"columns": "atom, x, y and z (Å from the defect's middle), and initial-state shift (eV; Ge 2p, P 2p and Si 2p) from its own site in the perfect crystal, or for one of the defect's own atoms from its reference. The initial-state shifts of Ge are rough here, with the d shell frozen, which has moved them by up to 0.6 eV, or more than their size", "rows": ["P1 -0.842 0.841 0.870 -1.64", "P2 0.842 -0.841 -0.870 -1.59", "Si3 -2.060 -0.609 2.069 +0.26", "Si4 0.609 2.060 2.069 +0.26", "Si5 -2.050 2.050 -0.605 +0.28", "Ge6 2.184 0.546 -2.186 +0.18", "Ge7 -0.546 -2.183 -2.186 +0.19", "Ge8 2.167 -2.168 0.546 +0.22", "Ge9 -0.678 3.472 3.475 -0.12", "Ge10 -3.472 0.677 3.475 -0.12", "Ge11 -3.465 3.465 0.678 -0.09", "Si12 3.570 -0.783 -3.569 -0.07", "Si13 0.782 -3.570 -3.569 -0.07", "Si14 3.560 -3.561 -0.778 -0.04", "Ge15 -0.644 -2.076 3.377 +0.09", "Ge16 2.076 0.644 3.377 +0.09"]}, "references": {"P_Ge(+1)": "One P lies on a 4-fold site of Ge, with 4 Si at 2.36 Å."}, "primitive_cell_Å": ["2.7734 -2.7734 0.0000", "-2.7734 0.0000 -2.7734", "2.7734 2.7734 0.0000"], "supercell_matrix": [[3, 6, 3], [3, 0, 3], [3, 0, -3]], "nearest_image_Å": 16.6}, "run_times": ["r²SCAN relaxation in VASP, with core levels and a triplet's single point, 2 runs (216 atoms): 968 to 1,611 s each on 16 vCPUs (AMD EPYC).", "r²SCAN relaxation of the perfect cell in VASP, with core levels (216 atoms): 697 s on 16 vCPUs (AMD EPYC).", "r²SCAN single point in VASP, and its Bader charges in critic2, 3 runs (216 atoms): 804 to 991 s each on 16 vCPUs (AMD EPYC).", "r²SCAN single points without a core hole and with each, in VASP, from a semilocal warm-up, 5 runs (216 atoms): 925 to 3,348 s each on 16 vCPUs (AMD EPYC, Intel Xeon).", "HSE06 single point without a core hole, in VASP, from a semilocal warm-up, 5 runs (216 atoms): 1,631 to 2,437 s each on 16 vCPUs (AMD EPYC, Intel Xeon).", "HSE06 single point with a core hole, in VASP, from a semilocal warm-up, 6 runs (216 atoms): 1,454 to 2,117 s each on 16 vCPUs (AMD EPYC).", "PBEsol single points without a core hole and with each, in VASP, from a semilocal warm-up, 5 runs (216 atoms): 280 to 987 s each on 16 vCPUs (AMD EPYC, Intel Xeon).", "PBEsol single point without a core hole, in VASP, from a semilocal warm-up (216 atoms): 227 s on 16 vCPUs (Intel Xeon)."]}